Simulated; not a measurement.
{"formula": "ZnFe2O4", "space_group": "R3m", "property": "electric field gradients and quadrupole couplings", "method": {"name": "r²SCAN+U (U = 2.5 eV on Fe)", "program": "dft", "known_error": "In our tests on 74 crystals, none a known magnet or with a U, 83 quadrupole couplings lay typically 10% from the measured ones, but small ones can be far off, and in four salts with nearly degenerate d orbitals Fe's Mössbauer splittings were mostly 1.6 to 3 times too large."}, "notes": ["The gradients are for atoms at rest. Vzz is the tensor's principal value of largest size. A coupling is the size of eQVzz/h, for the isotope's tabulated quadrupole moment Q (Stone, IAEA, INDC(NDS)-0833, 2021). A site's number counts its element's sites in the structure's order.", "The gradients are those of the magnetic state, whose order, uneven filling of the orbitals or slight distortion can give a site a gradient or an asymmetry that the structure's symmetry forbids. Where it makes a site's atoms differ, the largest is given. An NQR line leaves out the hyperfine field of that order, which would split it.", "The remaining notes are on the crystal's structure and ground state.", "In our tests on oxides, the gap in r²SCAN with a U missed measured ones by 0.5 eV on average, and was about as often too wide as too narrow.", "r²SCAN+U can choose the wrong magnetic order, or give one to a crystal that really has none."], "values": {"sites": {"Zn1": {"Vzz_1e21_V_per_m2": -0.66, "asymmetry": 0.0, "Vzz_axis": "along c", "isotope": "67Zn", "quadrupole_coupling_size_MHz": 1.96, "highest_NQR_line_MHz": 0.587}, "Zn2": {"Vzz_1e21_V_per_m2": 0.84, "asymmetry": 0.0, "Vzz_axis": "along c (towards a neighbouring O)", "isotope": "67Zn", "quadrupole_coupling_size_MHz": 2.49, "highest_NQR_line_MHz": 0.748}, "Fe1": {"Vzz_1e21_V_per_m2": 0.86, "asymmetry": 0.0}, "Fe2": {"Vzz_1e21_V_per_m2": 2.3, "asymmetry": 0.37}, "O1": {"Vzz_1e21_V_per_m2": 2.82, "asymmetry": 0.0, "isotope": "17O", "quadrupole_coupling_size_MHz": 1.75, "highest_NQR_line_MHz": 0.524}, "O2": {"Vzz_1e21_V_per_m2": 3.35, "asymmetry": 0.0, "isotope": "17O", "quadrupole_coupling_size_MHz": 2.08, "highest_NQR_line_MHz": 0.623}, "O3": {"Vzz_1e21_V_per_m2": 3.01, "asymmetry": 0.43, "isotope": "17O", "quadrupole_coupling_size_MHz": 1.87, "highest_NQR_line_MHz": 0.541}, "O4": {"Vzz_1e21_V_per_m2": 3.46, "asymmetry": 0.43, "isotope": "17O", "quadrupole_coupling_size_MHz": 2.14, "highest_NQR_line_MHz": 0.622}}}, "structure": {"cell": {"a": 5.965, "c": 14.586}, "sites": [["Zn", "3a", 0, 0, 0], ["Zn", "3a", 0, 0, 0.377], ["Fe", "3a", 0, 0, 0.6214], ["Fe", "9b", 0.1686, 0.8314, 0.8316], ["O", "3a", 0, 0, 0.2411], ["O", "3a", 0, 0, 0.7537], ["O", "9b", 0.1556, 0.8444, 0.0891], ["O", "9b", 0.1733, 0.8267, 0.5767]], "relaxed_in": "r²SCAN+U (U = 2.5 eV on Fe)", "starting_structure": "a calculated one from the Materials Project"}, "ground_state": {"method": "r²SCAN+U", "program": "dft", "energy_above_hull_meV_per_atom": 18, "magnetic_order": "ferrimagnetic"}, "notes_on_the_results": {"notes": ["The remaining notes are on the crystal's structure and ground state.", "The crystal lies 18 meV per atom above another structure of this formula, one from the Materials Project in space group Fd-3m."]}, "run_times": {"this_property": ["r²SCAN+U single point with electric field gradients (14 atoms, 7×7×7 k-mesh, spin-polarised): 22 s on 16 vCPUs (AMD EPYC)."]}}